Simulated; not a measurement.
{"formula": "La2Pd6Ga", "space_group": "P-3m1", "property": "optical response and colour of a metal", "method": {"name": "r²SCAN", "program": "dft", "known_error": "In our tests on 21 metals, its reflectance near 633 nm missed the measured one by 4 percentage points in the median, but by 19 to 28 in copper, TiN and AuAl₂, and in an earlier test by 38 in VN."}, "notes": ["The spectrum is that of independent particles, without local fields or spin–orbit coupling. The free electrons' damping isn't calculated, but taken as 0.1 eV. The transitions between bands are smeared by 0.1 eV, and their lifetimes, which would smooth peaks and dips, are left out.", "A reflectance is a flat surface's at normal incidence, and the colour is that of its mirror reflection in daylight. They and ε are means over polarisations. The film is free-standing and has that mean ε, and the sunlight is AM1.5G. The sphere is far smaller than the wavelength, and a value for a range is a mean over photon energy.", "r²SCAN misplaces the f levels of La, so the transitions from or to them are unreliable.", "The lowest plasmon is taken as the first energy at which ε₁ rises through zero with an ε₂ under 2, or under 5 if that zero is sharp. The strongest peak of energy loss can lie far higher. Over 8 eV ε₁ often grazes zero, so the plasmon can be many eV wide, and another zero could have counted. Its energy hasn't been tested against measurement."], "structure": {"cell": {"a": 5.772, "c": 5.937}, "sites": [["La", "2d", "1/3", "2/3", 0.1975], ["Pd", "6i", 0.1709, 0.8291, 0.6907], ["Ga", "1a", 0, 0, 0]], "relaxed_in": "r²SCAN", "starting_structure": "a calculated one from the Open Quantum Materials Database"}, "values": {"unscreened_plasma_energy_of_free_electrons_eV": 3.84, "least_unscreened_plasma_energy_over_polarisations_eV": 3.3, "polarisation_of_plasmon_and_onset": "along c", "lowest_plasmon_eV": 9.61, "interband_onset_eV": null, "reflectance_percent": {"450 nm": 50, "550 nm": 51, "633 nm": 50, "650 nm": 50}, "permittivity_at_633_nm": {"ε1": 6.6, "ε2": 21}, "interband_ε2": {"0.5 eV": 45, "0.75 eV": 23, "1 eV": 19, "1.25 eV": 17, "1.5 eV": 19, "2 eV": 21, "3 eV": 14, "5 eV": 8.9}, "colour_CIELAB": {"L*": 77, "a*": -1, "b*": 1, "C*": 1}, "sunlight_absorbed_by_an_opaque_piece_percent": 47, "daylight_through_a_10_nm_film_percent": 22, "width_of_hyperbolic_range_eV": 0.0, "absorption_of_a_small_sphere_in_water_um2_per_um3": {"400 to 700 nm": 14, "700 to 1350 nm": 5.0}, "mean_interband_ε2_from_800_to_2500_nm": 22}, "ground_state": {"method": "r²SCAN", "program": "dft", "energy_above_hull_meV_per_atom": 13, "magnetic_order": "none"}, "notes_on_the_results": {"notes": ["The free electrons' plasma energy is 3.84 eV (3.3 across c and 4.7 along c). The plasmon is given for light polarised along c, where the crystal conducts best. That polarisation's ε₁ first rises through zero at 1.85 eV, but with an ε₂ of 12 that is too damped to count as a plasmon. The lowest zero that is sharp, or has little loss, is the plasmon at 9.61 eV.", "Up to 8 eV, the mean ε₂ of the transitions between bands has local peaks of 47 at 0.5 eV and 21 at 2.0 eV. For light polarised along c, the ε₂ of the transitions between bands is already over 1 at 0.3 eV, the lowest energy that is looked at, so no onset is given. A clear window, in which it stays under 1 just above the plasmon, is looked for only where the plasmon lies under 5 eV.", "At 633 nm, by axis, ε is 8.9 + 26i across c and 2.1 + 13i along c. Depending on the polarisation, it reflects 54% across c and 43% along c, a contrast of 10 points by the unrounded values.", "The absorption of a small sphere of it in water has no strong, clear peak between 0.5 and 5 eV, but rises to 59 μm² per μm³ by 5 eV. The sphere's plasmon needs ε₁ near −3.5 and a small ε₂.", "From 0.66 eV to 1.84 eV, ε₁ is negative for one polarisation and positive for another, and that is the widest of several such stretches. But to count as hyperbolic it has to be larger in size than ε₂ in both, and no such range is 0.05 eV wide. Within that stretch it comes nearest at 1.28 eV, where ε is 19 + 17i across c and −16 + 19i along c.", "The remaining notes are on the crystal's structure and ground state.", "The crystal lies 13 meV per atom above another structure of this formula, one built by analogy with a form of La₂Pd₆Be, in space group R-3m."]}, "run_times": {"this_property": ["r²SCAN single point with independent-particle optics (9 atoms, 486 k-points, 177 bands, k·p interpolation between the k-points): 3.1 min on 4 vCPUs (AMD EPYC)."]}}